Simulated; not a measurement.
{"formula": "K2NaLuP2", "space_group": "Ibam", "property": "refractive index and optical absorption", "method": {"name": "r²SCAN+rVV10 by independent particles, moved to HSE06's gap, without excitons, local fields, phonons or spin–orbit coupling", "program": "dft", "known_error": "In our tests on 54 crystals with direct gaps over 1.2 eV, it missed the refractive index measured below the gap by 3% on average, while Abbe numbers were about a quarter too high, and absorption near the edge was often only half the measured."}, "notes": ["The onsets share the error of HSE06's gap. In our tests on 150 semiconductors to which it gave 1 to 4 eV, HSE06 missed the measured gap by 0.3 eV on average, and was up to about 1 eV too narrow in ionic ones.", "Coordinates of k are in the reciprocal axes of the conventional cell.", "The remaining notes are on the crystal's structure and ground state.", "The gap in r²SCAN+rVV10 is typically 20 to 30% too narrow, by our tests."], "structure": {"cell": {"a": 6.813, "b": 14.737, "c": 6.783}, "sites": [["K", "8j", 0.2081, 0.1827, 0], ["Na", "4a", 0, 0, 0.25], ["Lu", "4b", 0.5, 0, 0.25], ["P", "8j", 0.22, 0.4032, 0]], "relaxed_in": "r²SCAN+rVV10", "starting_structure": "a guess, made by putting other elements into another crystal's structure, and relaxing or resizing it with learned potentials"}, "values": {"refractive_index_at_long_wavelengths": 2.31, "electronic_permittivity": 5.35, "refractive_index_at_589_nm": 2.55, "refractive_index_at_589_nm_by_polarisation": {"along a": 2.48, "along b": 2.49, "along c": 2.69}, "birefringence_at_long_wavelengths": 0.141, "birefringence_at_589_nm": 0.211, "abbe_number": null, "onset_of_direct_absorption_at_1_per_μm_eV": 2.78, "onset_above_band_gap_eV": 0.58, "onset_of_direct_absorption_at_10_per_μm_eV": 3.09, "direct_absorption_at_589_nm_per_μm": 0, "efficiency_of_an_ideal_solar_cell_0.5_μm_thick_by_direct_absorption_percent": 8.0}, "ground_state": {"method": "r²SCAN+rVV10", "program": "dft", "energy_above_hull_meV_per_atom": 1, "magnetic_order": "none"}, "notes_on_the_results": {"notes": ["Every transition is moved up by 0.41 eV, which makes the least direct gap 2.42 eV, as in HSE06. The band gap in HSE06 is 2.20 eV, and without phonons nothing is absorbed between the two.", "The transition across r²SCAN+rVV10's least direct gap, at a point near k = (0.54, 0, 0), is weak: its Kane energy 2|p|²/m is 0.10 eV, as a mean over polarisations (0.00 along a, 0.30 along b and 0.00 along c). The first transition at that point whose mean Kane energy is 1 eV or more lies 0.77 eV higher.", "Direct absorption that is under 1 per μm, but can still matter in a thick piece, begins at the least direct gap of 2.42 eV.", "Some polarisation reaches 1 per μm at 2.45 eV, and at 2.86 eV all of them do, a spread of 0.41 eV. By axis, it is first reached at 2.74 eV along a, 2.45 eV along b and 2.86 eV along c. In between, the strongest absorption falls back to 0.93 per μm, at 2.66 eV.", "Up to 9 eV, the mean ε₂, smoothed by 0.1 eV, has a peak of 8.7 at 5.3 eV.", "The mean index rises by 0.2558 from 656 to 486 nm, for an Abbe number of 6.1, which doesn't count, since the crystal absorbs at or near those wavelengths.", "Sunlight (AM1.5G) offers 10.6 mA/cm² above the band gap of 2.20 eV, of which a film 500 nm thick on a mirror, with no reflection at its front, absorbs 4.6 by direct transitions. With only the radiative loss of a perfect absorber with that gap, a film's efficiency would be 8.0%."]}, "run_times": {"this_property": ["HSE06 single point with band energies (12 atoms, 32 k-points, bands at 2 k-points): 20 s on 16 vCPUs (Intel Xeon).", "r²SCAN+rVV10 single point with independent-particle optics (12 atoms, 48 k-points, 133 bands, k·p interpolation between the k-points): 1.7 min on 4 vCPUs (Intel Xeon).", "r²SCAN+rVV10 single point with independent-particle optics (12 atoms, 48 k-points, 1 k-point for the optics, 33 empty bands): 55 s on 4 vCPUs (Intel Xeon).", "Together these used 16 vCPU-minutes."]}}